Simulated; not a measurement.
{"material": "a (111) superlattice of perovskite SrTiO₃ and CaTiO₃, with 1 and 3 planes of cations in turn, stress-free", "wanted": "its permittivity, soft modes and gap, as a capacitor's dielectric", "series": ["a (111) superlattice of perovskite SrTiO₃ and another oxide, with 1 and 3 planes of cations in turn, stress-free: that oxide changes", "a (111) superlattice of perovskite SrTiO₃ and CaTiO₃, stress-free: the number of planes of each changes", "a (hkl) superlattice of perovskite SrTiO₃ and CaTiO₃, with 1 and 3 planes of cations in turn, stress-free: the layers' plane changes"], "method": "Plane-wave PAW DFT in VASP 6.6.1 (a patched build, r10), at 0 K and without spin, in a neutral periodic cell, Sr₂Ca₆Ti₈O₂₄. It has a cutoff of 600 eV, mostly the GW potentials, a correction for Pulay stress, and 8 k-points, moved a quarter of a step off Γ. The learned potential PET-MAD searched for distortions from 34 shaken starts, and PBEsol relaxed its lowest 2 minima and went on from the lowest. Each functional relaxed the atoms and the lattice itself, and went on downhill wherever a vibration at Γ was unstable, alone or with a strain, whose stiffness was taken from the learned potential. So only distortions with this cell's period were tried. Force constants are by central differences: along all 117 directions in PBEsol, and along the soft and polar ones (19 in r²SCAN+rVV10 and 20 in the LDA) in the others, with PBEsol's between the rest. Optical permittivities and Born charges are by perturbation theory, which VASP doesn't have for meta-GGAs. So each permittivity that is labelled r²SCAN+rVV10 has that functional's structure and forces, but PBEsol's optical part and Born charges on that structure. For fields of 1 MV/cm, the atoms are relaxed at fixed strain under the field's forces on their zero-field Born charges, with the symmetry that the field leaves. Gaps are on a finer mesh through Γ. A hybrid's is for the r²SCAN+rVV10 structure, as PBEsol's gap there plus the hybrid's change from it on a coarse mesh. The dielectric-dependent hybrid is PBE0 with its share of exact exchange set to 1 over PBEsol's mean optical permittivity there.", "definitions": "Permittivities are relative and at fixed strain, for one domain with classical ions at 0 K, and have no part from moving walls, hopping defects or carriers. a, b and c are the conventional axes of the ideal perovskite structure, as this cell deforms them. Where it shears them, values along a, b and c are along the three perpendicular directions that lie nearest to them. A mean is a third of the trace. A numerical range is for every force constant being 0.1 eV/Å² stiffer or softer, and a permittivity is given as over a value where a direction that carries a dipole is too flat to resolve. The permittivity between two fields is the change in electric displacement over the change in field, each applied to the relaxed cell. An axis's soft mode is the lowest transverse vibration that gives at least a tenth of the ions' permittivity along it, or else the one that gives most. Where several give about a tenth, a slight change in the forces can change which that is. A negative frequency is an imaginary one. A polar distortion is one that allows a polarisation which the ions on their ideal sites wouldn't, and may be only a dopant's off-centring. Shifts are from the nearest ideal sites, less the anions' mean shift. Their polarisation has no part from the electrons, and includes that of the atoms that move around a dopant or vacancy, which isn't ferroelectricity. Space groups hold within 0.012 Å, and coordinations are Hoppe's effective ones. A cell's framework is the bonds of the cations on Ti's sites, up to 1.3 times each one's mean length. The cell counts as its phase while it keeps most of the ideal framework's bonds, gains few others, and keeps roughly its shape, so it may be tilted, distorted, or rebuilt around a dopant.", "known_errors": ["Against measurements, where the first method is judged by marks that were set beforehand. In these checks alone, a cell with any polar distortion counts as having a 1/ε of 0, since none of the measured crystals is ferroelectric.", "1/ε of titanates and KTaO₃ at room temperature, in r²SCAN+rVV10, PBEsol and the LDA: 5 values are off by a mean 46%, 61% and 32%, or with signs −43%, −61% and −12% (mark 20%). That misses. Scored again afterwards, with each polar cell's own permittivity: 5 values are off by a mean 36%, 42% and 32%, or with signs −33%, −41% and −12%.", "1/ε of rutile, titanates and BaZrO₃ under 50 K, in r²SCAN+rVV10, PBEsol and the LDA: 6 values are off by a mean 32%, 49% and 31%, or with signs −27%, −49% and −2.7% (mark 20%). That misses.", "1/ε between undoped oxides or their axes, in r²SCAN+rVV10, PBEsol and the LDA: 20 changes are off by 23%, 24% and 26% of their mean size (mark 50%); the sign is right in 20, 20 and 20 of 20 (mark 80%). That passes. Scored again afterwards, with each polar cell's own permittivity: 20 changes are off by 24%, 26% and 26% of their mean size; the sign is right in 20, 19 and 20 of 20.", "Whether a crystal, alloy or strained film is ferroelectric when cold, in r²SCAN+rVV10, PBEsol and the LDA: it's right in 17, 15 and 17 of 19 (mark 80%). That passes.", "SrTiO₃'s permittivity between ±1 MV/cm at room temperature, from a fit that is probably extrapolated, and which of two directions in rutile a field lowers more, in r²SCAN+rVV10, PBEsol and the LDA: 1 value is off by 39%, 54% and 17%, or with signs 39%, 54% and 17% (mark 30%); the sign is right in 1, 1 and 1 of 1 (mark 100%). That misses.", "Undoped oxides' soft modes at room temperature, in r²SCAN+rVV10, PBEsol and the LDA: 11 values are off by a mean 17%, 27% and 15%, or with signs −14%, −27% and −9% (mark 15%). That misses.", "Undoped oxides' lattice constants at room temperature, in r²SCAN+rVV10, PBEsol and the LDA: 12 values are off by a mean 0.2%, 0.3% and 1.2%, or with signs −0.2%, −0.3% and −1.2% (mark 0.5%). That passes.", "Undoped oxides' optical permittivity, which for the first method is PBEsol's on its structure, in r²SCAN+rVV10, PBEsol and the LDA: 7 values are off by a mean 15%, 16% and 15%, or with signs 15%, 16% and 15% (mark 10%). That misses.", "Undoped oxides' gaps, mostly optical ones, in HSE06, the dielectric-dependent hybrid, r²SCAN+rVV10, PBEsol and the LDA: 18 values are off by a mean 8%, 6%, 29%, 42% and 40%, or with signs −2.6%, 3.0%, −29%, −42% and −40% (mark 10%); 11 changes are off by 38%, 20%, 38%, 48% and 43% of their mean size (mark 50%); the sign is right in 10, 11, 10, 9 and 10 of 11 (mark 80%). That passes.", "No superlattice has a check against measurements.", "Undoped SrTiO₃ is slightly ferroelectric here in r²SCAN+rVV10 and PBEsol, but not in the LDA, so a change that undoes this can raise its permittivity. The real crystal isn't polar even when cold, because of its ions' quantum motion, which is left out here.", "A ferroelectric cell's permittivity is that of one frozen domain. So a dopant or strain that makes it more polar can lower it here, and yet raise it at room temperature, by bringing the Curie point nearer. No such permittivity has a check against measurements.", "A finer k-mesh moved a soft mode's force constant by up to 0.1 eV/Å² in rutile, anatase and SrTiO₃, which is about 3% of a permittivity of 100, and 30% of one of 1,000. Equivalent axes can differ by as much. Four cases were repeated whole on finer meshes, which moved their gaps by under 1%.", "In the first 63 repeats in Quantum ESPRESSO, with other potentials, PBEsol's 1/ε differed by a median 3%. Soft crystals differed more: KTaO₃'s permittivity was about 330 here and 2,500 there, and BaO's 109 and 75.", "The learned potential slightly favours polar forms. Of the first 135 cells that were searched again from another seed, two ended lower, by 1 and 4 meV per formula unit. "], "doubts": ["Some of these results are doubtful; see the notes after them."], "static_permittivity_normal_to_the_layers": {"r²SCAN+rVV10": 385, "PBEsol": 457, "LDA": 206}, "static_permittivity_along_a_b_c": {"r²SCAN+rVV10": [292, 292, 404], "PBEsol": [277, 277, 660], "LDA": [201, 201, 193]}, "mean_static_permittivity": {"r²SCAN+rVV10": 329, "PBEsol": 405, "LDA": 198}, "principal_static_permittivities": {"r²SCAN+rVV10": [224, 357, 406], "PBEsol": [211, 344, 660], "LDA": [190, 193, 212]}, "optical_permittivity_along_a_b_c": {"PBEsol on the r²SCAN+rVV10 structure": [6.25, 6.25, 6.29], "PBEsol": [6.22, 6.22, 6.28], "LDA": [6.3, 6.3, 6.32]}, "normal to the layers": {"static_permittivity's_numerical_range": {"r²SCAN+rVV10": [337, 451], "PBEsol": [384, 570], "LDA": [192, 223]}, "permittivity_between_fields_of_±1_MV_per_cm": {"r²SCAN+rVV10": 236, "PBEsol": 260, "LDA": 168}, "polarisation_gained_in_each_field_uC_per_cm2": {"r²SCAN+rVV10": [20.8, 20.8], "PBEsol": [22.93, 22.93], "LDA": [14.75, 14.75]}, "energy_stored_in_each_field_J_per_cm3": {"r²SCAN+rVV10": [7.83, 7.83], "PBEsol": [8.08, 8.08], "LDA": [6.64, 6.64]}}, "soft_mode_along_a_b_c_per_cm": {"r²SCAN+rVV10": [82, 82, 76], "PBEsol": [83, 83, 59], "LDA": [99, 99, 103]}, "its_share_of_the_ions'_permittivity": {"r²SCAN+rVV10": [0.55, 0.55, 0.87], "PBEsol": [0.58, 0.58, 0.95], "LDA": [0.18, 0.18, 0.52]}, "the_cell's_lowest_and_highest_optical_vibration_per_cm": {"PBEsol": [59, 803]}, "gap_eV": {"r²SCAN+rVV10": 2.76, "PBEsol": 2.38, "LDA": 2.36, "HSE06": 3.91, "dielectric-dependent hybrid": 3.81}, "dielectric-dependent_hybrid's_share_of_exact_exchange": 0.16, "space_group": {"r²SCAN+rVV10": "P2_1, with a polar distortion", "PBEsol": "P2_1, with a polar distortion", "LDA": "P2_1, with a polar distortion"}, "a_b_c_A": {"r²SCAN+rVV10": [3.836, 3.836, 3.827], "PBEsol": [3.832, 3.832, 3.82], "LDA": [3.795, 3.795, 3.783]}, "angles_deg": {"r²SCAN+rVV10": [90.0, 90.0, 89.5], "PBEsol": [90.0, 90.0, 89.4], "LDA": [89.9, 89.9, 89.3]}, "volume_per_formula_unit_A3": {"r²SCAN+rVV10": 56.32, "PBEsol": 56.1, "LDA": 54.47}, "mean_polar_shift_of_Ti_along_a_b_c_A": {"r²SCAN+rVV10": [-0.028, 0.028, 0.0], "PBEsol": [-0.035, 0.035, 0.0], "LDA": [-0.013, 0.013, 0.0]}, "polarisation_of_the_ions'_shifts_by_formal_charges_uC_per_cm2": {"r²SCAN+rVV10": 6.1, "PBEsol": 7.6, "LDA": 3.2}, "mean_angle_at_the_anions_that_join_octahedra_deg": {"r²SCAN+rVV10": 157.7, "PBEsol": 157.1, "LDA": 156.4}, "what_explains_them_in_r²SCAN+rVV10": {"by_element": {"Sr": {"mean_bond_A": 2.631, "shortest_bond_A": 2.452, "coordination": 9.7, "largest_shift_A": 0.1, "mean_PBEsol_born_charge_along_a_b_c_e": [2.5, 2.5, 2.45]}, "Ca": {"mean_bond_A": 2.498, "shortest_bond_A": 2.335, "coordination": 8.0, "largest_shift_A": 0.22, "mean_PBEsol_born_charge_along_a_b_c_e": [2.48, 2.48, 2.44]}, "Ti": {"mean_bond_A": 1.952, "shortest_bond_A": 1.918, "coordination": 6.0, "largest_shift_A": 0.06, "mean_PBEsol_born_charge_along_a_b_c_e": [6.95, 6.95, 7.07]}, "O": {"largest_shift_A": 0.44, "mean_PBEsol_born_charge_along_a_b_c_e": [-3.14, -3.14, -3.17]}}, "framework's_bonds": {"ideal": 48, "lost": 0, "new": 0}, "valence_edge": {"over_the_mean_potential_at_the_oxygen_cores_eV": 121.92, "elements'_shares": {"O": 0.95}}, "conduction_edge": {"over_the_mean_potential_at_the_oxygen_cores_eV": 124.68, "elements'_shares": {"Ti": 0.95}}}, "changes": {"from": "perovskite SrTiO₃, stress-free", "1000 over the mean static permittivity": {"r²SCAN+rVV10": 1.5, "PBEsol": -0.6, "LDA": 3.5, "methods_agree_on_the_sign": "no"}, "the gap, in eV": {"r²SCAN+rVV10": 0.38, "PBEsol": 0.26, "LDA": 0.38, "HSE06": 0.42, "dielectric-dependent hybrid": 0.39, "methods_agree_on_the_sign": "yes"}}, "r²SCAN+rVV10_structure": {"cell_A": [[3.821, -3.821, 0.0], [3.854, 3.854, 7.657], [-3.849, -3.849, 7.651]], "fractional_positions": {"Sr": "0.5017 0.9895 0.5068; 0.0017 0.0105 0.9932", "Ca": "0.4882 0.2688 0.7313; 0.9935 0.2307 0.2701; 0.0053 0.5161 0.4810; 0.9882 0.7312 0.7687; 0.5053 0.4839 0.0190; 0.4935 0.7693 0.2299", "Ti": "0.9932 0.1252 0.6276; 0.9934 0.3767 0.8751; 0.4967 0.1286 0.1220; 0.4976 0.3782 0.3756; 0.4934 0.6233 0.6249; 0.4932 0.8748 0.8724; 0.9976 0.6218 0.1244; 0.9967 0.8714 0.3780", "O": "0.0490 0.0068 0.4941; 0.2877 0.0375 0.7481; 0.9240 0.2444 0.7580; 0.7877 0.9625 0.7519; 0.5490 0.9932 0.0059; 0.2334 0.9993 0.2272; 0.7334 0.0007 0.2728; 0.4313 0.2575 0.2450; 0.2198 0.2861 0.5017; 0.7227 0.2215 0.5000; 0.5766 0.4915 0.5096; 0.2123 0.4979 0.7098; 0.7123 0.5021 0.7902; 0.4240 0.7556 0.7420; 0.2911 0.2534 0.9632; 0.0766 0.5085 0.9904; 0.2933 0.5382 0.2514; 0.9313 0.7425 0.2550; 0.2892 0.7455 0.4615; 0.7892 0.2545 0.0385; 0.7933 0.4618 0.2486; 0.7911 0.7466 0.5368; 0.2227 0.7785 0.0000; 0.7198 0.7139 0.9983"}}, "notes_on_the_results": {"doubts": ["The functionals differ more than twofold on the polarisation of its ions' shifts, so their static permittivities are for different states.", "In r²SCAN+rVV10, PBEsol and the LDA the cell is polar, so its permittivity may be a frozen ferroelectric's, and far from that at room temperature."]}, "run_times": ["a search with the learned potential PET-MAD, 3 runs (20 to 40 atoms): 93 to 245 s each on 16 vCPUs (AMD EPYC).", "PBEsol relaxation in VASP, 3 runs (40 atoms): 367 to 430 s each on 32 vCPUs (AMD EPYC).", "PBEsol forces on displaced atoms in VASP, 7 runs (40 atoms): 1,129 to 1,925 s each on 32 vCPUs (AMD EPYC, Intel Xeon).", "r²SCAN+rVV10 relaxation in VASP (40 atoms): 932 s on 32 vCPUs (AMD EPYC).", "PBEsol permittivity and Born charges by perturbation theory in VASP, 2 runs (40 atoms): 1,166 to 1,323 s each on 32 vCPUs (AMD EPYC).", "r²SCAN+rVV10 forces on displaced atoms in VASP, 5 runs (40 atoms): 675 to 1,170 s each on 32 vCPUs (AMD EPYC, Intel Xeon).", "r²SCAN+rVV10 relaxation under constant forces in VASP, 3 runs (40 atoms): 918 to 1,789 s each on 32 vCPUs (AMD EPYC, Intel Xeon).", "r²SCAN+rVV10 levels on a fine mesh in VASP (40 atoms): 803 s on 32 vCPUs (AMD EPYC).", "PBEsol relaxation under constant forces in VASP (40 atoms): 617 s on 32 vCPUs (AMD EPYC).", "PBEsol levels on a fine mesh in VASP, 2 runs (40 atoms): 377 to 637 s each on 32 vCPUs (AMD EPYC, Intel Xeon).", "LDA relaxation in VASP (40 atoms): 462 s on 32 vCPUs (AMD EPYC).", "LDA forces on displaced atoms in VASP, 3 runs (40 atoms): 290 to 812 s each on 32 vCPUs (AMD EPYC, Intel Xeon).", "LDA permittivity and Born charges by perturbation theory in VASP (40 atoms): 986 s on 32 vCPUs (AMD EPYC).", "LDA relaxation under constant forces in VASP (40 atoms): 396 s on 32 vCPUs (AMD EPYC).", "LDA levels on a fine mesh in VASP (40 atoms): 594 s on 32 vCPUs (AMD EPYC).", "HSE06 single point in VASP, 3 runs (20 to 40 atoms): 371 to 1,060 s each on 32 vCPUs (AMD EPYC).", "dielectric-dependent hybrid single point in VASP (40 atoms): 942 s on 32 vCPUs (AMD EPYC).", "PBEsol relaxation in VASP, 4 runs (20 atoms): 103 to 316 s each on 16 vCPUs (AMD EPYC, Intel Xeon).", "PBEsol forces on displaced atoms in VASP, 4 runs (20 atoms): 582 to 1,289 s each on 16 vCPUs (AMD EPYC).", "r²SCAN+rVV10 relaxation in VASP, 3 runs (20 atoms): 293 to 1,237 s each on 16 vCPUs (AMD EPYC).", "PBEsol permittivity and Born charges by perturbation theory in VASP, 2 runs (20 atoms): 872 to 1,308 s each on 16 vCPUs (AMD EPYC).", "r²SCAN+rVV10 forces on displaced atoms in VASP, 6 runs (20 atoms): 498 to 1,066 s each on 16 vCPUs (AMD EPYC, Intel Xeon).", "LDA relaxation in VASP, 2 runs (20 atoms): 141 to 856 s each on 16 vCPUs (AMD EPYC).", "LDA forces on displaced atoms in VASP, 4 runs (20 atoms): 135 to 623 s each on 16 vCPUs (AMD EPYC).", "PBEsol levels on a fine mesh in VASP, 2 runs (20 atoms): 107 to 176 s each on 16 vCPUs (AMD EPYC, Intel Xeon)."]}